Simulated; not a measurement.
{"formula": "Ag2GeO3", "space_group": "P2_12_12_1", "property": "spin–orbit splittings at the band edges", "method": {"name": "r²SCAN with spin–orbit coupling", "program": "dft", "known_error": "In our tests on 11 semiconductors with no atom heavier than tellurium, r²SCAN's split-off energies were typically 5% under the measured ones (in Carrier and Wei, arXiv:cond-mat/0403409), while its gaps are usually too narrow, and its spin splittings have had only one test against measurement (Sakano et al., arXiv:1205.3005)."}, "notes": ["The bands, and so the gap, were made self-consistent with spin–orbit coupling, with no atom moved.", "Coordinates of k are in the reciprocal axes of the conventional cell.", "The remaining notes are on the crystal's structure and ground state.", "r²SCAN puts Cu's and Ag's filled d levels too high, so such a compound's gap is typically 0.8 to 1.5 eV too narrow, and can close."], "values": {"r²SCAN_gap_without_the_coupling_eV": 0.43, "r²SCAN_gap_with_the_coupling_eV": 0.42, "valence_top_at": "near k = (0, 0.23, 0)", "conduction_bottom_at": "near k = (0, 0.01, 0)", "valence_spin_splitting_meV": 2, "conduction_spin_splitting_meV": 0, "conduction_spin_splitting_coefficient_α_eV_Å": "under 0.05"}, "measured": ["Measured on Ag2GeO3 (phase not stated): band gap 1.8 eV."], "structure": {"cell": {"a": 4.655, "b": 6.989, "c": 10.562}, "sites": [["Ag", "4a", 0.0176, 0.1038, 0.2732], ["Ag", "4a", 0.0906, 0.129, 0.6245], ["Ge", "4a", 0.0195, 0.6319, 0.5646], ["O", "4a", 0.1507, 0.9154, 0.9592], ["O", "4a", 0.1947, 0.6435, 0.7108], ["O", "4a", 0.2277, 0.3279, 0.9404]], "relaxed_in": "r²SCAN", "starting_structure": "a calculated one from the Materials Project"}, "ground_state": {"method": "r²SCAN", "program": "dft", "energy_above_hull_meV_per_atom": 15, "magnetic_order": "none"}, "notes_on_the_results": {"notes": ["Without the coupling, neither edge is a threefold level that lies clear of the other bands, so no split-off energy is given.", "Spins at the valence edge: the band's two branches lie 2.5 meV apart. The edge is a valley away from the k-points at which time reversal makes them meet, so it has no Rashba coefficient.", "Spins at the conduction edge: the band's two branches lie within 1 meV of each other. Near Γ they have no splitting that is linear in k, or one with a coefficient under 0.05 eV Å."]}, "run_times": {"this_property": ["r²SCAN+SOC single point with band energies (24 atoms, 48 k-points, with a search for the band edges): 18 min on 16 vCPUs (AMD EPYC)."]}}